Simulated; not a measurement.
{"formula": "NbMnIr6", "space_group": "P-6m2", "property": "relaxed structure and formation energy", "method": {"name": "r²SCAN", "program": "dft", "known_error": "On magnetic metals in our tests, it missed measured formation enthalpies by 0.08 eV per atom and volumes by 2% on average. Its competing phases and elements may have used any of our builds. Put on one zero, their energies agreed within 0.13 meV per atom in nine of ten, but about one magnetic run in fifty ended in another state."}, "notes": ["A learned potential took the relaxation's first steps, and DFT finished it. No distortion of lower symmetry was looked for, except any that an order of spins or orbitals brings, so the crystal may be unstable against one.", "The values with spin–orbit coupling rest on a further run, with no atom moved and the spins started along c. All the others leave it out.", "The hull is built from a list of measured and predicted phases of these elements, in the same method. Most of those were relaxed by a learned potential and then loosely by DFT, which in a few left the potential's cell as it was.", "In our tests the cohesive energies of 22 transition metals missed by 0.4 eV per atom on average, and a compound carries its elements' errors in proportion.", "The states at the Fermi level are averaged over about 0.1 eV.", "A label such as Ir1 counts that element's sites, in the structure's order.", "The formation energy is relative to bcc Nb, antiferromagnetic δ-Mn (lower in r²SCAN than its usual form) and fcc Ir.", "Our list of phases has no other structure of this formula, so none was compared.", "r²SCAN can give a metal moments that are too large, or that the real one lacks, and can choose the wrong order."], "caution": "Some of these results are doubtful; see the notes after them.", "structure": {"cell": {"a": 5.508, "c": 4.398}, "sites": [["Nb", "1a", 0, 0, 0], ["Mn", "1d", "1/3", "2/3", 0.5], ["Ir", "3j", 0.4978, 0.5022, 0], ["Ir", "3k", 0.8297, 0.1703, 0.5]], "relaxed_in": "r²SCAN", "before_relaxation": {"source": "a calculated one from the Open Quantum Materials Database", "space_group": "P-6m2", "cell": {"a": 5.515, "c": 4.387}, "sites": [["Nb", "1a", 0, 0, 0], ["Mn", "1d", "1/3", "2/3", 0.5], ["Ir", "3j", 0.4951, 0.5049, 0], ["Ir", "3k", 0.8295, 0.1705, 0.5]]}}, "values": {"formation_energy_eV_per_atom": -0.423, "energy_above_hull_meV_per_atom": 47, "cohesive_energy_eV_per_atom": 6.97, "band_gap_eV": 0.0, "states_at_fermi_level_per_eV_per_atom": 0.55, "unenhanced_sommerfeld_coefficient_mJ_per_K2_per_mol_of_atoms": 1.3, "density_g_per_cm3": 18.7, "volume_Å3_per_atom": 14.44, "magnetic_order": "antiferromagnetic", "kind_of_order_is_decided_in_this_method": true, "net_moment_μB_per_formula_unit": 0.0, "formation_energy_with_spin_orbit_eV_per_atom": -0.418, "band_gap_with_spin_orbit_eV": 0.0, "states_at_fermi_level_with_spin_orbit_per_eV_per_atom": 0.59, "dimensions_of_bonding": 3, "is_polar": false, "nearest_neighbours_Å": {"Ir–Ir": 2.69, "Mn–Ir": 2.7, "Nb–Ir": 2.73}, "neighbours": {"Nb": "12 Ir (6 at 2.73 and 6 at 2.75 Å) [anticuboctahedron]", "Mn": "12 Ir (6 at 2.70 and 6 at 2.75 Å) [anticuboctahedron]", "Ir1": "2 Mn at 2.70 Å, 8 Ir (4 at 2.71, 2 at 2.72 and 2 at 2.79 Å) and 2 Nb at 2.75 Å [anticuboctahedron]", "Ir2": "8 Ir (2 at 2.69, 4 at 2.71 and 2 at 2.81 Å), 2 Nb at 2.73 Å and 2 Mn at 2.75 Å [anticuboctahedron]"}, "shortest_distances_of_other_pairs_Å": {"Nb–Mn": 3.87}, "lowest_mixture_of_other_formulas": [{"formula": "NbIr3", "space_group": "P6_3/mmc", "share_of_atoms": 0.5, "formation_energy_eV_per_atom": -0.687, "structure_is_by_analogy": true}, {"formula": "MnIr7", "space_group": "Fm-3m", "share_of_atoms": 0.333, "formation_energy_eV_per_atom": -0.144, "structure_is_from": "Alexandria"}, {"formula": "MnIr", "space_group": "P4/mmm", "share_of_atoms": 0.167, "formation_energy_eV_per_atom": -0.471, "structure_is_by_analogy": true}], "energy_above_that_mixture_meV_per_atom": 47}, "notes_on_the_results": {"notes": ["The NbIr₃ in the mixture lies 9 meV per atom below a measured form, which is in space group Pm-3m (COD 1538111).", "A non-collinear magnetic order, of which none was calculated, is likely to be lower."]}, "run_times": {"relaxation_and_ground_state": ["The learned potential PET-OMat, first guess at the structure, which DFT may not use (8 atoms): 8 s on 4 vCPUs (Intel Xeon).", "r²SCAN single point, 5 runs (spin-polarised): from 14 s (8 atoms, 96 k-points) to 54 s (16 atoms, 196 k-points, light settings) on 4 vCPUs (Intel Xeon), summing to 2.6 min.", "r²SCAN single point, 4 runs (16 atoms, spin-polarised): from 11 s (192 k-points, light settings) to 48 s (378 k-points) on 16 vCPUs, summing to 96 s.", "r²SCAN relaxation, 3 runs (spin-polarised): from 13 s (8 atoms, 891 k-points, 4 steps) to 26 s (16 atoms, 168 k-points, 5 steps) on 16 vCPUs, summing to 54 s.", "r²SCAN single point with band energies (16 atoms, 378 k-points, bands at 192 k-points, spin-polarised): 67 s on 16 vCPUs (Intel Xeon).", "r²SCAN single point with density of states (16 atoms, 96 k-points, 768-point k-mesh for the density of states, spin-polarised): 41 s on 16 vCPUs (Intel Xeon).", "r²SCAN+SOC single point with density of states (16 atoms, 96 k-points, 768-point k-mesh for the density of states): 1.9 min on 16 vCPUs (Intel Xeon).", "Together these used 1.8 vCPU-hours."]}}